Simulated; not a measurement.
{"formula": "Li2CeMoO4", "space_group": "I-4m2", "property": "relaxed structure and formation energy", "method": {"name": "r²SCAN+U (U = 1 eV on Ce and 2.7 eV on Mo)", "program": "our DFT code", "known_error": "On oxides and halides of Ce and uranium in our tests, it missed measured formation enthalpies by 0.04 eV per atom on average."}, "notes": ["A learned potential took the relaxation's first steps, and DFT finished it. No distortion of lower symmetry was looked for, except any that an order of spins or orbitals brings, so the crystal may be unstable against one.", "The hull is built from a list of measured and predicted phases of these elements, in the same method. Most of those were relaxed by a learned potential and then loosely by DFT, which in a few left the potential's cell as it was.", "The energies of the metals with a U, and of O₂, F₂ and Cl₂, each have a shift that is fitted to measured formation enthalpies.", "A label such as Li1 counts that element's sites, in the structure's order.", "The formation energy is relative to bcc Li, Ce's fitted energy, Mo's fitted energy and O₂'s fitted energy.", "Our list of phases has no other structure of this formula, so none was compared.", "In r²SCAN+U, our DFT code puts Mo₂O₃, of which our lists have no measured sample, 0.2 eV per Mo below a mixture of Mo and MoO₂, with the metal at its fitted energy. VASP, whose U acts on other orbitals, puts it 0.1 eV above. So the energy of a reaction in which trivalent Mo changes its valence is unsure by a few tenths of an eV per Mo, which can bear on the energy above the hull. The U also works against Mo–Mo bonds, and removes the pairs of MoO₂'s measured structure.", "The electrons with a U may settle in several states, and this is the lowest that a search found in this cell. The moment on Ce is the spin alone, without the orbital moment, which opposes the spin and is usually larger.", "Its gap is called direct or indirect in the zone of the magnetic cell, which is twice as large as the crystal's primitive cell and folds its bands.", "The gap in r²SCAN+U may be too narrow, but a U on Mo or W can also open a gap in a crystal that is really a metal.", "r²SCAN+U can choose the wrong magnetic order, or give one to a crystal that really has none."], "caution": "Some of these results are doubtful; see the notes after them.", "values": {"formation_energy_eV_per_atom": -2.474, "energy_above_hull_meV_per_atom": 140, "band_gap_eV": 1.05, "gap_is_direct": true, "least_direct_gap_eV": 1.05, "density_g_per_cm3": 5.25, "volume_Å3_per_atom": 12.41, "magnetic_order": "antiferromagnetic", "kind_of_order_is_decided_in_this_method": true, "net_moment_μB_per_formula_unit": 0.0, "dimensions_of_bonding": 3, "is_polar": false, "nearest_neighbours_Å": {"Mo–O": 2.13, "Li–O": 2.22, "Ce–O": 2.25}, "neighbours": {"Li1": "6 O (4 at 2.25 and 2 at 2.53 Å) [LiO₆ octahedron, uneven bonds, angles 80 to 100°]", "Li2": "4 O at 2.22 Å [LiO₄ square]", "Ce": "6 O (4 at 2.25 and 2 at 2.50 Å) [CeO₆ octahedron, uneven bonds, angles 80 to 100°]", "Mo": "6 O (2 at 2.13 and 4 at 2.22 Å) [MoO₆ octahedron]", "O1": "3 Li (2 at 2.22 and 1 at 2.53 Å), 2 Mo at 2.22 Å and 1 Ce at 2.50 Å", "O2": "1 Mo at 2.13 Å, 2 Li at 2.25 Å and 2 Ce at 2.25 Å"}, "shortest_distances_of_other_pairs_Å": {"Li–Ce": 3.14, "Li–Mo": 3.14, "Li–Li": 3.35, "Ce–Mo": 3.35}, "lowest_mixture_of_other_formulas": [{"formula": "Ce7O12", "space_group": "R-3", "share_of_atoms": 0.339, "formation_energy_eV_per_atom": -3.819, "structure_is_from": "the Materials Project"}, {"formula": "Li8MoO6", "space_group": "R-3", "share_of_atoms": 0.321, "formation_energy_eV_per_atom": -2.091, "structure_is_by_analogy": true}, {"formula": "LiMoO2", "space_group": "R-3m", "share_of_atoms": 0.314, "formation_energy_eV_per_atom": -2.058, "structure_is_from": "the Materials Project"}, {"formula": "Mo", "share_of_atoms": 0.025}], "energy_above_that_mixture_meV_per_atom": 140}, "structure": {"cell": {"a": 4.444, "c": 10.054}, "sites": [["Li", "2a", 0, 0, 0], ["Li", "2c", 0, 0.5, 0.25], ["Ce", "2b", 0, 0, 0.5], ["Mo", "2d", 0, 0.5, 0.75], ["O", "4e", 0, 0, 0.2514], ["O", "4f", 0, 0.5, 0.5382]], "relaxed_in": "r²SCAN+U (U = 1 eV on Ce and 2.7 eV on Mo)", "before_relaxation": {"source": "a calculated one from the Alexandria database", "space_group": "I-4m2", "cell": {"a": 4.509, "c": 9.389}, "sites": [["Li", "2a", 0, 0, 0], ["Li", "2c", 0, 0.5, 0.25], ["Ce", "2b", 0, 0, 0.5], ["Mo", "2d", 0, 0.5, 0.75], ["O", "4e", 0, 0, 0.2445], ["O", "4f", 0, 0.5, 0.5156]]}}, "notes_on_the_results": {"notes": ["One compound that might be among its lowest competing phases, LiCe₉Mo₁₆O₃₅ (space group C2/m, with 61 atoms in its primitive cell), went uncalculated, so the energy above the hull may be too low.", "Through its 6 O, Li1 shares edges with 4 Ce and 4 Mo, and corners with 8 Li (Li–O–Li 90 to 160°) and 2 Ce. Through its 4 O, Li2 shares edges with 4 Mo, and corners with 8 Li (Li–O–Li 90 to 179°) and 4 Ce. Through its 6 O, Ce shares edges with 4 Li and 4 Mo, and corners with 6 Li and 4 Ce (Ce–O–Ce 160°). Through its 6 O, Mo shares edges with 8 Li and 4 Ce, and corners with 4 Mo (Mo–O–Mo 179°).", "The lowest calculated mixture of competing phases rests on the fitted energy of Mo, with which that metal's compounds are usually off by 0.1 eV for each of its atoms, and seldom by over 0.3. Alloys and other metal-rich compounds of Mo are left out in r²SCAN+U, and one of them might lower the mixture.", "Occupations of the f and d shells' natural orbitals, out of 1 for each spin, with U = 1 eV on Ce and 2.7 eV on Mo: Ce, majority 0.99, 0.05 × 2, 0.03, 0.02, 0.01 × 2 and minority 0.04 × 2, 0.02 × 2, 0.01 × 2, 0.00; Mo, majority 0.99, 0.97 × 2, 0.30, 0.27 and minority 0.25, 0.23, 0.13, 0.12 × 2."]}, "run_times": {"relaxation_and_ground_state": ["The learned potential PET-MAD, first guess at the structure, which DFT may not use (8 atoms): 8 s on 4 vCPUs (Intel Xeon).", "Our DFT code, r²SCAN+U single point, 13 runs: from 12 s (8 atoms, 128 k-points, light settings) to 54 s (8 atoms, 512 k-points, spin-polarised) on 4 vCPUs (Intel Xeon), summing to 7.0 min.", "Our DFT code, r²SCAN+U single point (16 atoms, 210 k-points, spin-polarised): 40 s on 16 vCPUs (Intel Xeon).", "Our DFT code, r²SCAN+U search for the lowest filling of the orbitals, 2 runs (spin-polarised, light settings): 16 s (8 atoms, 32 k-points) and 40 s (16 atoms, 20 k-points) on 4 vCPUs (Intel Xeon).", "Our DFT code, r²SCAN+U relaxation, 2 runs (spin-polarised): 87 s (8 atoms, 432 k-points, 12 steps) and 93 s (16 atoms, 90 k-points, 7 steps) on 16 vCPUs (Intel Xeon).", "Our DFT code, r²SCAN+U relaxation (8 atoms, 200 k-points, spin-polarised, 2 steps): 35 s on 4 vCPUs (Intel Xeon).", "Our DFT code, r²SCAN+U single point with band energies, 2 runs (16 atoms, 210 k-points, spin-polarised): 73 s (bands at 87 k-points) and 88 s (bands at 25 k-points) on 16 vCPUs (Intel Xeon).", "Together these used 2.3 vCPU-hours."]}}